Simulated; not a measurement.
{"formula": "ScNiCuGa", "space_group": "F-43m", "property": "relaxed structure and formation energy", "method": {"name": "r²SCAN", "program": "dft", "known_error": "On alloys and other crystals with few anions or none in our tests, it missed measured formation enthalpies by 0.05 eV per atom and volumes by 1.5% on average. Its competing phases and elements may have used any of our builds. Put on one zero, their energies agreed within 0.13 meV per atom in nine of ten, but about one magnetic run in fifty ended in another state."}, "notes": ["A learned potential took the relaxation's first steps, and DFT finished it. No distortion of lower symmetry was looked for, except any that an order of spins or orbitals brings, so the crystal may be unstable against one.", "The hull is built from a list of measured and predicted phases of these elements, in the same method. Most of those were relaxed by a learned potential and then loosely by DFT, which in a few left the potential's cell as it was.", "In our tests the cohesive energies of 22 transition metals missed by 0.4 eV per atom on average, and a compound carries its elements' errors in proportion.", "The states at the Fermi level are averaged over about 0.1 eV.", "The formation energy is relative to hcp Sc (ferromagnetic in r²SCAN, unlike the real metal; the moments lower that metal by about 40 meV per Sc atom), ferromagnetic fcc Ni, fcc Cu and α-Ga.", "Our list of phases has no other structure of this formula, so none was compared."], "values": {"formation_energy_eV_per_atom": -0.46, "energy_above_hull_meV_per_atom": 50, "cohesive_energy_eV_per_atom": 4.31, "band_gap_eV": 0.0, "states_at_fermi_level_per_eV_per_atom": 0.53, "unenhanced_sommerfeld_coefficient_mJ_per_K2_per_mol_of_atoms": 1.25, "density_g_per_cm3": 7.06, "volume_Å3_per_atom": 13.92, "magnetic_order": "none", "dimensions_of_bonding": 3, "is_polar": false, "nearest_neighbours_Å": {"Ni–Ga": 2.63, "Sc–Cu": 2.63, "Sc–Ni": 2.63}, "neighbours": {"Sc": "4 Cu at 2.63 Å, 4 Ni at 2.63 Å and 6 Ga at 3.03 Å", "Ni": "4 Sc at 2.63 Å, 4 Ga at 2.63 Å and 6 Cu at 3.03 Å", "Cu": "4 Sc at 2.63 Å, 4 Ga at 2.63 Å and 6 Ni at 3.03 Å", "Ga": "4 Ni at 2.63 Å, 4 Cu at 2.63 Å and 6 Sc at 3.03 Å"}, "lowest_mixture_of_other_formulas": [{"formula": "ScNiGa", "space_group": "Pnma", "share_of_atoms": 0.75, "formation_energy_eV_per_atom": -0.68, "structure_is_by_analogy": true}, {"formula": "Cu", "share_of_atoms": 0.25}], "energy_above_that_mixture_meV_per_atom": 50}, "structure": {"cell": {"a": 6.062}, "sites": [["Sc", "4a", 0, 0, 0], ["Ni", "4c", 0.25, 0.25, 0.25], ["Cu", "4d", 0.75, 0.75, 0.75], ["Ga", "4b", 0.5, 0.5, 0.5]], "relaxed_in": "r²SCAN", "before_relaxation": {"source": "a calculated one from the Open Quantum Materials Database", "space_group": "F-43m", "cell": {"a": 6.112}, "sites": [["Sc", "4a", 0, 0, 0], ["Ni", "4c", 0.25, 0.25, 0.25], ["Cu", "4d", 0.75, 0.75, 0.75], ["Ga", "4b", 0.5, 0.5, 0.5]]}}, "notes_on_the_results": {"notes": ["No lower state came from starting with parallel or opposed spins."]}, "run_times": {"relaxation_and_ground_state": ["The learned potential PET-OMat, first guess at the structure, which DFT may not use (4 atoms): 9 s on 4 vCPUs (AMD EPYC).", "r²SCAN single point, 7 runs: from 5 s (4 atoms, 8×8×8 k-mesh, light settings) to 17 s (8 atoms, 256 k-points, spin-polarised, light settings) on 4 vCPUs (AMD EPYC), summing to 71 s.", "r²SCAN relaxation, 2 runs (4 atoms): 10 s (9×9×9 k-mesh, 5 steps) and 21 s (16×16×16 k-mesh, 4 steps) on 4 vCPUs (AMD EPYC).", "r²SCAN single point with band energies (4 atoms, 9×9×9 k-mesh, bands at 132 k-points): 10 s on 4 vCPUs (AMD EPYC).", "Together these used 8.1 vCPU-minutes."]}}